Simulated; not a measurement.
{"formula": "Sn0.75Mn0.25S", "space_group": "Pnma", "property": "random alloy", "of": {"alloy": "Sn1-xMnxS", "x": 0.25}, "method": {"name": "r²SCAN+rVV10 on a special quasirandom cell of 64 atoms, at 0 K and without the entropy of mixing; the gap is HSE06's without spin–orbit coupling, from that cell's highest filled level to its lowest empty one", "program": "The DFT code, and icet 4.0 for the arrangement", "known_error": "In our tests on eight chalcogenides of divalent manganese, HSE06 missed the measured gap by 0.3 eV on average, and was about 1 eV too narrow in the one oxide."}, "notes": ["The gap is that of one small arrangement, whose outermost levels may lie on a few atoms, so it can differ in a larger cell.", "The cell's spins were started in the antiferromagnetic order that was found for MnS. No other start was tried, so a lower state may exist, and a real alloy's spins may be disordered. The mixing energy is taken from each end member's own lowest state, which for SnS has no moments.", "Without a U, r²SCAN's gap in a compound with moments on an open d shell can be several times too narrow, or missing.", "r²SCAN+rVV10 can choose the wrong magnetic order for an end member, or give one to a crystal that really has none.", "The distances are means over each shared site's 5 nearest atoms in the structure that is given, and leave out any bond that the cell has formed since."], "caution": "Some of these results are doubtful; see the notes after them.", "values": {"band_gap_eV": 1.42, "mixing_energy_meV_per_atom": 84.5, "interaction_parameter_eV_per_shared_site": 0.901, "formation_energy_eV_per_atom": -0.58, "net_spin_moment_μB_per_atom": 0.0, "mean_sizes_of_spin_moments_in_atomic_spheres_μB": {"Mn": 4.2}, "density_g_per_cm3": 4.77, "volume_Å3_per_atom": 23.48, "volume_above_vegards_law_percent": 4.3, "mean_lengths_of_the_given_structures_bonds_Å": {"Sn–S": 2.89, "Mn–S": 2.64}}, "structure": {"cell": {"a": 11.647, "b": 3.944, "c": 4.09}, "sites": [[{"Sn": 0.75, "Mn": 0.25}, "4c", 0.1321, 0.25, 0.0915], ["S", "4c", 0.3504, 0.25, 0.0326]], "relaxed_in": "r²SCAN+rVV10", "starting_structure": "one between the relaxed SnS and MnS, both begun in the structure of SnS, which is a measured one from the Crystallography Open Database"}, "ground_state": {"method": "r²SCAN+rVV10", "program": "dft", "energy_above_hull_meV_per_atom": 88}, "notes_on_the_results": {"notes": ["The cell didn't keep the structure that is given, since its atoms moved up to 1.4 Å from their sites, so its values are those of a distorted form.", "MnS relaxes far from this structure, into space group Fm-3m, and the mixing energy and Vegard's law are taken from that form.", "Among measured and predicted phases the hull is of SnS (Pnma) and MnS (F-43m), and lies 3 meV per atom below those end members.", "The structure is the supercell's average, in SnS's symmetry, and the atoms lie up to 1.35 Å from its sites. A learned potential took the relaxation's first steps, and DFT finished it.", "The formation energy is relative to grey Sn, antiferromagnetic δ-Mn (lower in r²SCAN+rVV10 than its usual form) and orthorhombic S₈.", "The MnS on the hull lies 13 meV per atom below its usual form, which is in space group Fm-3m (COD 9008675)."]}, "run_times": {"this_property": ["r²SCAN+rVV10 single point, 2 runs (8 atoms): 5 s (32 k-points) and 6 s (50 k-points, spin-polarised) on 4 vCPUs.", "r²SCAN+rVV10 relaxation, 2 runs (8 atoms, 9 steps): 12 s (50 k-points) and 20 s (210 k-points) on 4 vCPUs.", "r²SCAN+rVV10 single point with band energies, 4 runs (8 atoms, 50 k-points): from 5 s (bands at 25 k-points) to 9 s (bands at 91 k-points) on 4 vCPUs (AMD EPYC), summing to 25 s.", "r²SCAN+rVV10+SOC single point with band energies (8 atoms, 32 k-points, bands at 15 k-points): 31 s on 4 vCPUs (AMD EPYC 7R43).", "The learned potential PET-OMat, first guess at the structure, which DFT may not use (8 atoms): 9 s on 4 vCPUs (AMD EPYC).", "r²SCAN+rVV10 single point, 13 runs (spin-polarised): from 9 s (8 atoms, 80 k-points) to 19 s (8 atoms, 168 k-points, light settings) on 4 vCPUs (AMD EPYC), summing to 2.9 min.", "r²SCAN+rVV10 single point, 12 runs (spin-polarised): from 6 s (8 atoms, 240 k-points, light settings) to 2.9 min (64 atoms, 36 k-points) on 16 vCPUs (AMD EPYC), summing to 4.4 min.", "r²SCAN+rVV10 relaxation, 8 runs (spin-polarised): from 7 s (8 atoms, 120 k-points, 2 steps) to 3.0 min (64 atoms, 18 k-points, 4 steps) on 16 vCPUs (AMD EPYC), summing to 4.4 min.", "r²SCAN+rVV10 single point with band energies, 5 runs (spin-polarised): from 10 s (4 atoms, 500 k-points, bands at 233 k-points) to 7.2 min (64 atoms, 36 k-points, bands at 61 k-points) on 16 vCPUs (AMD EPYC), summing to 19 min.", "r²SCAN+rVV10 single point with band energies (4 atoms, 500 k-points, bands at 54 k-points, spin-polarised): 14 s on 4 vCPUs (AMD EPYC).", "The learned potential PET-OMat, relaxations of the shaken end members, with the choice of their supercell (64 atoms): 34 s on 4 vCPUs (AMD EPYC).", "icet and the learned potential PET-OMat, search for a special quasirandom structure, and its relaxation to start DFT from (64 atoms): 84 s on 4 vCPUs (AMD EPYC).", "r²SCAN+rVV10 relaxation, unconverged, 2 runs (64 atoms, 18 k-points, spin-polarised, 6 steps): 5.2 to 5.3 min each on 16 vCPUs (AMD EPYC).", "HSE06 single point with band energies (64 atoms, 4 k-points, bands at 1 k-point, spin-polarised): 2.0 min on 32 vCPUs (AMD EPYC).", "PBEsol+U single point (64 atoms, 2 k-points, spin-polarised): 33 s on 4 vCPUs (AMD EPYC).", "HSE06 single point (64 atoms, 4 k-points, spin-polarised): 2.0 min on 32 vCPUs (AMD EPYC).", "Together these used 13 vCPU-hours.", "Of these, the runs added for a random alloy's supercell (methods run: r²SCAN+rVV10, a learned potential, HSE06, PBEsol+U) used 13 vCPU-hours.", "A calculation may also rest on runs that weren't added for it.", "Its runs, timed or not, include those on its pure end members."]}}